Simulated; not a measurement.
{"formula": "Sc2Se2S", "space_group": "C2/m", "property": "band gap under pressure", "method": {"name": "r²SCAN, from cells of slightly less and more volume with the shape and atoms relaxed, at 0 K", "program": "dft", "known_error": "In our tests of r²SCAN on nine mostly stiff crystals without moments, the gap's dE/d ln V was on average 1.0 eV from the measured one and its dE/dP 7 meV per GPa, though a soft crystal's error per GPa can be many times that."}, "notes": ["The remaining notes are on the crystal's structure and ground state.", "The gap in r²SCAN is typically 20 to 30% too narrow, by our tests."], "values": {"gap_slope_with_pressure_meV_per_GPa": -74.7, "gap_slope_with_log_volume_eV": 3.84, "least_direct_gap_slope_with_log_volume_eV": 3.28, "hydrostatic_bulk_modulus_GPa": 51.4}, "structure": {"cell": {"a": 12.146, "b": 5.434, "c": 7.76, "beta": 112.04}, "sites": [["Sc", "4i", 0.0078, 0, 0.279], ["Sc", "4i", 0.3284, 0, 0.9026], ["Se", "4i", 0.1663, 0, 0.0789], ["Se", "4i", 0.4914, 0, 0.756], ["S", "4i", 0.154, 0, 0.602]], "relaxed_in": "r²SCAN", "starting_structure": "a calculated one from the Alexandria database"}, "ground_state": {"method": "r²SCAN", "program": "dft", "energy_above_hull_meV_per_atom": 68, "band_gap_eV": 1.2, "magnetic_order": "none"}, "notes_on_the_results": {"notes": ["With 2% less and more volume (steps of 0.02 in ln V), and the shape and atoms relaxed, the pressure changes by +1.07 and −0.99 GPa, which is a bulk modulus of 51.4 GPa. Each 1% of volume changes a by 0.38%, b by 0.18% and c by 0.54%, and the angles too.", "The r²SCAN gap changes by −78 meV when squeezed and by +76 meV when stretched, so dE/d ln V is 3.84 eV and dE/dP is −74.7 meV per GPa.", "The least direct gap changes by −69 meV when squeezed and by +62 meV when stretched, so its dE/d ln V is 3.28 eV and its dE/dP is −63.8 meV per GPa.", "The remaining notes are on the crystal's structure and ground state.", "Another structure of this formula, one from Alexandria in space group Immm, lies 33 meV per atom below the crystal."]}, "run_times": {"this_property": ["r²SCAN relaxation in a fixed cell, 7 runs (10 atoms, 200 k-points): from 14 s (4 steps) to 26 s (5 steps) on 16 vCPUs (AMD EPYC), summing to 2.4 min.", "r²SCAN single point with band energies, 3 runs (10 atoms, 36 k-points): from 15 s (bands at 52 k-points) to 15 s (bands at 50 k-points) on 4 vCPUs (AMD EPYC), summing to 45 s.", "Together these used 42 vCPU-minutes."]}}